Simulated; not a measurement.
{"formula": "Pd5Cu2Au5", "space_group": "C2/m", "property": "Bader charges", "method": {"name": "r²SCAN, with Bader's analysis of the density", "program": "our DFT code", "known_error": "In our tests on over 100 crystals, our DFT code's and VASP's mean charges of an element differed by 0.01 e in the median, and by about 0.3 e at most, in perchlorates, where our DFT code's match a calculation with all the electrons."}, "notes": ["Sites are numbered by element in the order of the structure's list, and are given only where an element's atoms differ by 0.05 e or more.", "A Bader charge is not an oxidation state: in a salt it's usually smaller, and in an alloy it also counts how the atoms share the space.", "Our own script averages the atoms' charges, and gives any maximum of the density on a bond between two like atoms of a non-metal or metalloid to those atoms.", "Electrons between the atoms, as in an electride, count as an atom's unless the density has a maximum there.", "The values leave out spin–orbit coupling."], "structure": {"cell": {"a": 12.029, "b": 3.956, "c": 8.776, "beta": 117.46}, "sites": [["Pd", "2a", 0, 0, 0], ["Pd", "4i", 0.0912, 0, 0.7647], ["Pd", "4i", 0.1673, 0, 0.5002], ["Cu", "4i", 0.3344, 0, 0.0012], ["Au", "2d", 0, 0.5, 0.5], ["Au", "4i", 0.2484, 0, 0.2348], ["Au", "4i", 0.4201, 0, 0.7565]], "relaxed_in": "r²SCAN", "starting_structure": "a calculated one from the Alexandria database"}, "values": {"mean_charges_e": {"Pd": 0.01, "Cu": 0.37, "Au": -0.16}, "charges_of_unlike_sites_e": {"Pd1": -0.01, "Pd2": -0.03, "Pd3": 0.06, "Au1": -0.09, "Au2": -0.19, "Au3": -0.16}, "mean_basin_volumes_Å3": {"Pd": 15.2, "Cu": 11.2, "Au": 17.4}}, "ground_state": {"method": "r²SCAN", "program": "our DFT code", "energy_above_hull_meV_per_atom": 17, "magnetic_order": "none"}, "run_times": {"this_property": ["Our DFT code, r²SCAN single point with Bader charges (12 atoms, 525 k-points): 28 s on 16 vCPUs (AMD EPYC)."]}}